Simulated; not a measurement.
{"formula": "IrZnB", "space_group": "P2_1/m", "property": "plasma frequency and Fermi velocity", "method": {"name": "r²SCAN", "program": "The DFT code and BoltzTraP2 26.3.1", "known_error": "In our tests on 28 metals, its plasma frequencies missed the measured ones by 13% in the median and were mostly too high, most of all in the magnets Fe and FeSn, at 1.7 and 2.6 times the measured."}, "notes": ["BoltzTraP2 interpolated the bands from 780 irreducible k-points. The sums over the Fermi surface are at 300 K, without spin–orbit coupling. The plasma frequency is Drude's, unscreened. All electrons are taken to have one mean free path λ, which isn't calculated. Correlations that make electrons heavier are left out."], "values": {"plasma_frequency_eV": 3.87, "rms_fermi_velocity_1e5_m_per_s": 4.65, "resistivity_times_mean_free_path_1e-16_ohm_m2": 16.8, "lowest_plasma_frequency_eV": 2.77, "highest_plasma_frequency_eV": 4.49, "resistivity_times_mean_free_path_along_best_axis_1e-16_ohm_m2": 13.4, "resistivity_times_mean_free_path_along_worst_axis_1e-16_ohm_m2": 29.7}, "structure": {"cell": {"a": 4.204, "b": 2.899, "c": 5.922, "beta": 99.33}, "sites": [["Ir", "2e", 0.1779, 0.25, 0.1708], ["Zn", "2e", 0.7392, 0.25, 0.4445], ["B", "2e", 0.6452, 0.25, 0.0483]], "relaxed_in": "r²SCAN", "starting_structure": "a calculated one from the Alexandria database"}, "ground_state": {"method": "r²SCAN", "program": "dft", "energy_above_hull_meV_per_atom": 33, "magnetic_order": "none"}, "notes_on_the_results": {"notes": ["The plasma frequency is 4.49 eV at 7° from a, 4.14 along b and 2.77 at 7° from the normal to the ab plane, with a root mean square of 3.87. On their own k-mesh, these sums have 0.31 states per eV and atom at the Fermi level.", "The resistivity times λ is 13.4 × 10⁻¹⁶ Ω m² at 8° from a, 14.2 along b and 29.7 at 8° from the normal to the ab plane, with a harmonic mean of 16.8."]}, "run_times": {"this_property": ["r²SCAN single point with band energies, 2 runs (6 atoms, 600 k-points): 14 s (bands at 280 k-points) and 17 s (bands at 320 k-points) on 4 vCPUs (AMD EPYC).", "r²SCAN single point with band energies (6 atoms, 600 k-points, bands at 780 k-points): 8 s on 16 vCPUs (AMD EPYC).", "BoltzTraP2, band interpolation and Boltzmann transport, 2 runs (6 atoms, 3 bands): 6 s (280 irreducible k-points) and 9 s (780 irreducible k-points) on 4 vCPUs (AMD EPYC).", "Together these used 5.2 vCPU-minutes."]}}